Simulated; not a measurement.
{"formula": "Rb3HSe2O8", "space_group": "C2/m", "property": "band gap", "method": {"name": "HSE06, without phonons or spin–orbit coupling, but for the values that name the coupling", "program": "dft", "known_error": "In our tests on crystals other than halides to which it gave 4 to 6 eV, HSE06 missed 14 measured band gaps by 0.4 eV on average, nearly always too narrow, and 28 edges of absorption by as much, either way."}, "values": {"band_gap_eV": 5.95, "gap_type": "direct", "valence_top_at": "Γ", "conduction_bottom_at": "Γ", "least_direct_gap_eV": 5.95, "band_gap_with_spin_orbit_eV": 5.95}, "structure": {"cell": {"a": 10.477, "b": 6.046, "c": 8.218, "beta": 113.29}, "sites": [["Rb", "2a", 0, 0, 0], ["Rb", "4i", 0.1974, 0, 0.6078], ["H", "2b", 0, 0.5, 0], ["Se", "4i", 0.4273, 0, 0.236], ["O", "4i", 0.2816, 0, 0.2635], ["O", "4i", 0.3886, 0, 0.0136], ["O", "8j", 0.0189, 0.2756, 0.3128]], "relaxed_in": "r²SCAN", "starting_structure": "a calculated one from the Materials Project"}, "ground_state": {"method": "r²SCAN", "program": "dft", "energy_above_hull_meV_per_atom": 0, "band_gap_eV": 4.69, "magnetic_order": "none"}, "notes_on_the_results": {"notes": ["Spin–orbit coupling doesn't change the gap in r²SCAN on this structure, and so is taken not to change HSE06's."]}, "run_times": {"this_property": ["HSE06 single point with band energies (14 atoms, 3×3×3 k-mesh, bands at 5 k-points): 12 s on 16 vCPUs (Intel Xeon).", "r²SCAN+SOC single point with band energies (14 atoms, 48 k-points, with a search for the band edges over many further k-points): 16 s on 16 vCPUs (Intel Xeon).", "Together these used 7.5 vCPU-minutes.", "Of these, the runs added for a study of the band edges with spin–orbit coupling (methods run: r²SCAN+SOC) used 4.3 vCPU-minutes.", "A calculation may also rest on runs that weren't added for it."]}}